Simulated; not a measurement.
{"material": "amorphous SiO₂/largely crystalline HfO₂ with an oxide layer of 75% Pm and 25% Eu", "family": "dipole layers between amorphous silica and largely crystalline hafnia", "design": {"dopant": "Eu", "codopant": "Pm", "share": 75}, "added_cations_1e14_per_cm2": {"Eu": 1.81, "Pm": 5.44}, "method": "Learned potentials made this structure. NEP89 quenched the two films, and PET-MAD relaxed them, and then, with every mass set to 25 u, melted the middle of the stack at 5000 K, held it at 3200 K for 4.5 ps, cooled it to 1400 K in 9 ps and then to 100 K, and relaxed it. r²SCAN in VASP at 420 eV (PAW, Γ point, dipole correction) then relaxed it for up to 12 steps, towards 0.12 eV/Å. Atoms tagged 0 stayed where the potentials put them, and those tagged 2 moved as one body. A threshold shift is the vacuum step of a blank, which is the same stack with a layer of HfO₂, less this stack's. The learned potential is poor for open 4f shells, so it melted Y in place of Eu, and only the DFT relaxation tells the two apart. There Eu is trivalent, with its 4f electrons held in the core, so their levels are left out of the gap. The learned potential is poor for open 4f shells, so it melted La in place of Pm, and only the DFT relaxation tells the two apart. There Pm is trivalent, with its 4f electrons held in the core, so their levels are left out of the gap. Our DFT code has no PAW file of Eu, Gd or Yb with 4f in the core, so VASP calculated these cells. The undoped ones are our DFT code's.", "check_against_measurements": "This method missed its check: for six elements, differences between mean shifts were 0.32 V off, where 0.25 was allowed and predicting no change gives 0.44. That supports a large change's direction, and not its size. The other quantities are unchecked. No measured shift was compared for Eu. No measured shift was compared for Pm.", "limits": "There is no silicon channel, gate metal or fixed charge, and the layer was put at the interface by hand. The potentials have no explicit long-range electrostatics. PET-MAD's energies favour large dipoles more than r²SCAN's do, so it probably exaggerates differences between layers. The slab's free faces can set its gap. The melt's height is fixed by an assumed volume for each oxide, which the added thickness mostly repeats.", "note": "This is one small glass. Its step scatters from glass to glass by 0.6 to 1.2 V, depending on the layer, so only the mean of many is a prediction. A state's shares are of its weight inside VASP's PAW spheres, and another division would give other shares.", "caution": "Some of these results are doubtful; see the notes after them.", "zero_of_the_shifts": "The blank only adds HfO₂ to HfO₂, which should shift nothing, yet its vacuum step lies 0.26 ± 0.05 V from that of the stack with no layer, for an unknown cause. So the zero of these shifts is unsure by about that much, and those from the blank were mostly more negative than the measured ones.", "threshold_shift_of_all_cells_V": {"mean": -0.5, "standard_error": 0.063, "cells": 128, "mean_from_the_stack_with_no_layer": -0.236}, "r2SCAN": {"vacuum_step_hafnia_less_silica_eV": 0.154, "slab_gap_eV": 3.669, "highest_filled_state_shares": {"O": 0.89, "Si": 0.0, "Hf": 0.1, "Pm": 0.0, "Eu": 0.01}, "lowest_empty_state_shares": {"O": 0.45, "Si": 0.27, "Hf": 0.04, "Pm": 0.24, "Eu": 0.01}, "threshold_shift_V": -1.299, "largest_force_left_eV_per_angstrom": 0.368, "dopants": {"Eu": {"effective_coordination_number": 6.46, "oxygen_bond_angstrom": 2.35, "share_of_its_oxygens_on_Si": 0.33, "share_of_its_oxygens_on_Hf": 0.93}, "Pm": {"effective_coordination_number": 5.25, "oxygen_bond_angstrom": 2.374, "share_of_its_oxygens_on_Si": 0.7, "share_of_its_oxygens_on_Hf": 0.43}}, "Si_O_Si_bridges": 38, "oxygens_on_one_Si": 20, "O_O_bonds": 0}, "structure_from_the_learned_potentials": {"cell_angstrom": [10.5, 10.5, 29.0], "elements": "O O O O O O O O O Si O O Si Si O Si Si Si O O O O O O O Si O O O O O Si O O O O O O O O O O Si Si Si O Si O O O Si O O O Si Si O O Si Si Si O Si O Si Si O O Si O Si Si O Hf O O Hf Hf Hf O O Hf Hf O O O O Hf O O O O Hf Hf Hf Hf Hf O O O O Hf Hf O O O Hf O Hf O O O Hf Hf O O Hf O O Hf O Hf O O O Hf Hf O O O O O O Hf O O O O O O O O O O O Pm O Pm O O Eu O O Pm Pm O O O Pm O O Eu O Pm", "tags": "01101110110101000101001000100111001000011100110111111101000100000100111121112212122111121122111111222112222212221121222222121221111122122212111111111111111111111111", "positions_angstrom": [[2.528, 2.356, 7.617], [2.697, 5.877, 11.935], [3.983, 8.991, 9.175], [9.384, 2.866, 5.344], [6.676, 10.026, 14.498], [4.326, 8.742, 14.867], [9.187, 2.894, 10.623], [5.701, 1.542, 8.002], [4.258, 1.928, 10.306], [2.382, 8.597, 9.455], [9.777, 0.232, 5.614], [9.227, 4.823, 12.387], [1.121, 2.605, 8.391], [6.989, 8.038, 11.833], [4.651, 5.591, 5.074], [5.046, 5.304, 8.228], [5.757, 1.38, 6.389], [10.433, 0.18, 9.089], [10.267, 6.33, 7.43], [7.962, 1.17, 12.34], [6.161, 8.542, 7.732], [0.676, 4.146, 8.234], [6.712, 3.988, 12.817], [8.3, 8.687, 6.062], [2.06, 7.514, 8.215], [2.782, 2.344, 5.998], [1.228, 4.758, 13.791], [6.246, 7.569, 5.289], [6.214, 5.723, 7.197], [9.28, 0.394, 10.227], [1.302, 9.809, 9.136], [9.813, 4.306, 10.98], [2.756, 3.814, 5.31], [6.211, 10.37, 5.915], [6.909, 1.933, 10.106], [10.495, 1.789, 7.549], [9.468, 9.701, 8.068], [2.093, 6.323, 5.905], [4.251, 1.66, 5.776], [6.473, 8.343, 10.299], [0.942, 1.641, 9.678], [9.32, 10.271, 15.796], [6.706, 8.83, 6.235], [8.045, 3.649, 5.93], [1.957, 4.506, 12.384], [5.615, 8.37, 12.675], [3.29, 5.213, 5.893], [8.331, 8.689, 12.33], [0.51, 2.057, 16.033], [4.923, 6.565, 9.254], [5.38, 1.126, 16.966], [5.447, 4.015, 9.186], [7.085, 6.369, 12.005], [8.053, 5.594, 14.499], [1.117, 7.121, 6.944], [8.291, 1.575, 10.836], [1.428, 1.684, 5.349], [7.371, 4.934, 5.102], [9.78, 4.975, 8.196], [5.302, 9.524, 13.805], [6.162, 5.963, 5.591], [6.855, 2.518, 5.954], [9.676, 9.382, 6.497], [8.59, 4.231, 7.37], [10.389, 1.69, 5.918], [5.39, 8.174, 9.107], [3.717, 4.89, 7.423], [0.492, 8.458, 6.252], [7.765, 5.213, 13.001], [9.395, 5.282, 9.737], [5.502, 2.323, 9.405], [1.331, 7.071, 16.656], [3.481, 9.208, 23.926], [4.877, 6.864, 15.784], [0.176, 2.896, 19.621], [1.202, 5.884, 17.799], [1.732, 2.807, 23.496], [1.732, 8.056, 23.493], [8.6, 6.989, 19.699], [6.984, 6.767, 23.862], [0.712, 1.904, 13.211], [3.481, 5.392, 22.395], [5.232, 8.055, 23.494], [8.691, 2.394, 14.664], [9.903, 4.533, 16.224], [3.15, 3.006, 19.877], [6.999, 5.728, 20.297], [10.486, 0.142, 22.395], [5.433, 10.088, 17.624], [5.072, 2.11, 18.149], [10.48, 3.958, 23.919], [5.231, 9.522, 22.106], [10.197, 4.445, 18.374], [5.02, 2.408, 20.069], [5.222, 6.464, 19.569], [9.012, 1.671, 16.559], [0.032, 3.282, 14.529], [0.049, 7.163, 15.643], [10.483, 6.768, 23.862], [3.483, 1.518, 23.868], [1.733, 4.271, 22.104], [5.287, 9.607, 19.619], [1.715, 1.659, 19.812], [8.734, 9.526, 22.102], [1.734, 1.545, 21.914], [8.735, 6.797, 21.908], [8.732, 2.805, 23.488], [10.483, 9.209, 23.92], [8.494, 1.784, 19.805], [6.979, 3.956, 23.915], [5.229, 1.543, 21.908], [6.983, 1.516, 23.859], [10.372, 9.587, 18.587], [8.792, 6.338, 16.204], [5.232, 6.794, 21.91], [8.962, 8.15, 17.792], [5.23, 2.806, 23.489], [8.731, 4.274, 22.101], [8.738, 1.546, 21.906], [10.482, 5.391, 22.394], [1.735, 6.793, 21.91], [6.982, 0.14, 22.393], [10.445, 0.356, 20.284], [3.482, 3.959, 23.921], [10.373, 8.177, 19.953], [6.981, 5.391, 22.393], [3.482, 0.141, 22.399], [1.444, 0.487, 18.162], [8.766, 2.933, 18.089], [6.893, 7.386, 16.02], [3.542, 5.622, 20.289], [3.77, 0.442, 20.222], [1.735, 9.52, 22.102], [8.733, 8.058, 23.49], [6.949, 2.957, 20.111], [3.482, 6.766, 23.865], [10.482, 1.517, 23.865], [5.23, 4.273, 22.099], [4.947, 6.109, 17.628], [6.983, 9.207, 23.919], [10.287, 5.585, 20.119], [8.726, 0.36, 18.25], [3.945, 8.13, 19.573], [8.594, 5.679, 18.126], [3.162, 3.405, 12.415], [6.376, 1.904, 13.976], [1.424, 9.681, 13.963], [2.161, 0.202, 15.946], [1.392, 8.46, 17.555], [2.264, 8.426, 11.042], [1.87, 7.006, 19.708], [0.906, 4.167, 11.167], [6.836, 0.347, 20.265], [2.421, 7.701, 13.401], [2.652, 1.191, 11.799], [6.893, 1.363, 16.373], [4.733, 5.878, 14.113], [6.674, 8.116, 19.426], [4.867, 5.14, 11.892], [4.325, 1.235, 15.76], [4.55, 0.291, 13.093], [7.458, 9.377, 16.725], [2.698, 6.975, 15.799], [9.582, 10.299, 13.492]]}, "structure_after_r2SCAN": {"cell_angstrom": [10.5, 10.5, 29.0], "elements": "O O O O O O O O O Si O O Si Si O Si Si Si O O O O O O O Si O O O O O Si O O O O O O O O O O Si Si Si O Si O O O Si O O O Si Si O O Si Si Si O Si O Si Si O O Si O Si Si O Hf O O Hf Hf Hf O O Hf Hf O O O O Hf O O O O Hf Hf Hf Hf Hf O O O O Hf Hf O O O Hf O Hf O O O Hf Hf O O Hf O O Hf O Hf O O O Hf Hf O O O O O O Hf O O O O O O O O O O O Pm O Pm O O Eu O O Pm Pm O O O Pm O O Eu O Pm", "tags": "01101110110101000101001000100111001000011100110111111101000100000100111121112212122111121122111111222112222212221121222222121221111122122212111111111111111111111111", "positions_angstrom": [[2.528, 2.356, 7.617], [2.305, 6.098, 11.56], [3.947, 9.057, 9.047], [9.384, 2.866, 5.344], [6.408, 10.174, 14.127], [3.901, 9.006, 14.348], [8.902, 2.946, 10.436], [5.701, 1.542, 8.002], [4.016, 2.014, 10.211], [2.345, 8.74, 9.322], [9.777, 0.232, 5.614], [8.882, 4.807, 12.325], [1.121, 2.605, 8.391], [6.84, 8.021, 11.642], [4.651, 5.591, 5.074], [5.046, 5.304, 8.228], [5.757, 1.38, 6.389], [10.421, 0.241, 9.012], [10.267, 6.33, 7.43], [8.093, 1.13, 12.309], [6.161, 8.542, 7.732], [0.676, 4.146, 8.234], [6.242, 4.13, 12.546], [8.3, 8.687, 6.062], [2.06, 7.514, 8.215], [2.782, 2.344, 5.998], [0.936, 5.259, 13.582], [6.246, 7.569, 5.289], [6.214, 5.723, 7.197], [9.215, 0.449, 10.093], [1.323, 9.934, 8.841], [9.555, 4.31, 10.925], [2.756, 3.814, 5.31], [6.211, 10.37, 5.915], [6.653, 1.797, 10.307], [10.495, 1.789, 7.549], [9.468, 9.701, 8.068], [2.093, 6.323, 5.905], [4.251, 1.66, 5.776], [6.445, 8.53, 10.157], [0.907, 1.68, 9.705], [9.065, 10.843, 15.651], [6.706, 8.83, 6.235], [8.045, 3.649, 5.93], [1.7, 4.759, 12.252], [5.452, 8.396, 12.425], [3.29, 5.213, 5.893], [8.216, 8.502, 12.222], [-0.243, 2.875, 16.009], [4.882, 6.602, 9.226], [4.6, 1.69, 16.358], [5.423, 4.004, 9.166], [6.806, 6.361, 11.578], [7.408, 6.044, 14.11], [1.117, 7.121, 6.944], [8.194, 1.531, 10.767], [1.428, 1.684, 5.349], [7.371, 4.934, 5.102], [9.78, 4.975, 8.196], [5.044, 9.659, 13.396], [6.162, 5.963, 5.591], [6.855, 2.518, 5.954], [9.676, 9.382, 6.497], [8.59, 4.231, 7.37], [10.389, 1.69, 5.918], [5.328, 8.227, 9.051], [3.717, 4.89, 7.423], [0.492, 8.458, 6.252], [7.347, 5.296, 12.738], [9.316, 5.344, 9.696], [5.356, 2.309, 9.42], [0.624, 7.742, 16.127], [2.703, 9.878, 23.378], [4.234, 7.226, 15.421], [-0.568, 3.55, 19.116], [0.395, 6.564, 17.26], [0.954, 3.477, 22.947], [0.954, 8.726, 22.945], [7.903, 7.58, 19.158], [6.206, 7.437, 23.314], [0.745, 2.421, 13.564], [2.703, 6.062, 21.847], [4.454, 8.726, 22.946], [8.198, 2.984, 14.298], [9.315, 5.259, 15.722], [2.425, 3.612, 19.26], [6.258, 6.422, 19.776], [9.707, 0.813, 21.847], [4.62, 10.708, 17.136], [4.418, 2.756, 17.509], [9.702, 4.628, 23.371], [4.453, 10.193, 21.558], [9.485, 5.037, 17.844], [4.271, 2.986, 19.452], [4.468, 7.099, 19.109], [8.304, 2.226, 16.153], [-0.452, 3.907, 14.328], [-0.616, 7.89, 15.016], [9.705, 7.438, 23.314], [2.705, 2.188, 23.32], [0.954, 4.942, 21.556], [4.503, 10.24, 19.108], [0.95, 2.306, 19.281], [7.956, 10.197, 21.554], [0.956, 2.215, 21.366], [7.957, 7.468, 21.36], [7.954, 3.475, 22.94], [9.705, 9.88, 23.372], [7.684, 2.434, 19.299], [6.201, 4.626, 23.367], [4.451, 2.214, 21.36], [6.205, 2.187, 23.311], [9.652, 10.271, 18.003], [8.114, 6.944, 15.764], [4.454, 7.465, 21.362], [8.32, 8.64, 17.22], [4.452, 3.476, 22.941], [7.953, 4.945, 21.552], [7.96, 2.217, 21.358], [9.703, 6.062, 21.845], [0.956, 7.464, 21.362], [6.204, 0.81, 21.845], [9.687, 1.018, 19.741], [2.704, 4.629, 23.373], [9.575, 8.869, 19.39], [6.203, 6.062, 21.845], [2.704, 0.811, 21.851], [0.742, 1.092, 17.688], [7.993, 3.551, 17.572], [6.19, 7.796, 15.652], [2.783, 6.263, 19.773], [3.007, 1.074, 19.682], [0.957, 10.19, 21.554], [7.955, 8.728, 22.942], [6.164, 3.612, 19.587], [2.704, 7.437, 23.317], [9.704, 2.187, 23.317], [4.452, 4.943, 21.551], [4.214, 6.54, 17.242], [6.204, 9.878, 23.371], [9.515, 6.23, 19.577], [7.901, 0.95, 17.813], [3.216, 8.756, 19.042], [7.853, 6.22, 17.611], [2.962, 3.714, 12.283], [6.222, 1.985, 13.378], [1.028, 10.063, 13.419], [1.271, 1.074, 15.426], [0.674, 9.109, 17.022], [2.16, 8.698, 10.9], [1.114, 7.709, 19.16], [0.616, 4.083, 11.204], [6.023, 1.022, 19.729], [2.008, 7.948, 13.069], [2.449, 1.482, 11.891], [6.152, 1.806, 15.73], [4.07, 6.219, 13.774], [5.941, 8.797, 18.754], [4.489, 5.487, 11.76], [3.484, 1.689, 15.209], [4.428, 0.464, 12.636], [6.652, 9.861, 16.466], [2.058, 7.525, 15.395], [9.242, 9.978, 13.539]]}, "notes_on_the_results": {"known_limit": "Where our DFT code holds a lanthanide's 4f shell in the core, it uses pslibrary's PAW files with an added f projector. That projector was set by agreement with VASP, so a repeat in VASP isn't wholly independent. "}, "run_times": ["melt and quench of 2 cells with the learned potential PET-MAD, 64 runs (164 atoms): 1,916 to 7,999 s each on 4 vCPUs (AMD EPYC, Intel Xeon).", "r²SCAN relaxation in VASP, 128 runs (164 atoms): 861 to 7,116 s each on 16 vCPUs (AMD EPYC, Intel Xeon).", "HSE06 single point in VASP, 4 runs (164 atoms): 1,146 to 2,007 s each on 16 vCPUs (AMD EPYC)."]}